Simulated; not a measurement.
{"material": "amorphous SiO₂/largely crystalline HfO₂ with an oxide layer of 50% Dy and 50% Ra, at 3.6×10¹⁴ cations/cm²", "family": "thinner and thicker dipole layers between amorphous silica and largely crystalline hafnia", "design": {"dopant": "Ra", "codopant": "Dy", "share": 50, "cations": 4}, "added_cations_1e14_per_cm2": {"Dy": 1.81, "Ra": 1.81}, "method": "Learned potentials made this structure. NEP89 quenched the two films, and PET-MAD relaxed them, and then, with every mass set to 25 u, melted the middle of the stack at 5000 K, held it at 3200 K for 4.5 ps, cooled it to 1400 K in 9 ps and then to 100 K, and relaxed it. r²SCAN in our DFT code at 500 eV (PAW, Γ point, dipole correction) then relaxed it for up to 12 steps, towards 0.12 eV/Å. Atoms tagged 0 stayed where the potentials put them, and those tagged 2 moved as one body. The undoped stacks' and crystalline oxides' values were calculated beforehand in our DFT code, with the same PAW files. A threshold shift is the vacuum step of a blank, which is the same stack with a layer of HfO₂, less this stack's. The learned potential is poor for open 4f shells, so it melted Y in place of Dy, and only the DFT relaxation tells the two apart. There Dy is trivalent, with its 4f electrons held in the core, so their levels are left out of the gap. The blank's layer has as many cations as this one. What HSE06 adds to the blank is taken from a blank with eight. No cell was tested for whether bonds still join the silica to the hafnia.", "check_against_measurements": "At this dose the method failed its check. With La, Al and Y, mean shifts from the blank were 0.165 V off, where predicting no shift gives 0.166, though the three came out in the measured order. From the stack with no layer, which wasn't the check's zero, they were 0.05 V off. The measured values were interpolated or scaled from other doses, and the other elements and quantities are unchecked at this one. Measured with Dy alone, in other stacks: about −0.25 V from a 1 nm cap, of which an unknown share reached the interface (Van Elshocht et al., Journal of Vacuum Science and Technology B 27, 209, 2009). No measured shift was compared for Ra.", "limits": "There is no silicon channel, gate metal or fixed charge, and the layer was put at the interface by hand. The potentials have no explicit long-range electrostatics. PET-MAD's energies favour large dipoles more than r²SCAN's do, so it probably exaggerates differences between layers. The slab's free faces can set its gap. The melt's height is fixed by an assumed volume for each oxide, which the added thickness mostly repeats.", "note": "This is one small glass. Its step scatters from glass to glass by 0.6 to 1.2 V, depending on the layer, so only the mean of many is a prediction. A state's shares are as our DFT code divides it among the atoms, and another division would give other shares.", "caution": "Some of these results are doubtful; see the notes after them.", "zero_of_the_shifts": "The blank only adds HfO₂ to HfO₂, which should shift nothing, yet its vacuum step lies 0.21 ± 0.05 V from that of the stack with no layer, for an unknown cause. So the zero of these shifts is unsure by about that much, and those from the blank were mostly more negative than the measured ones.", "threshold_shift_of_all_cells_V": {"mean": -0.518, "standard_error": 0.079, "cells": 128, "mean_from_the_stack_with_no_layer": -0.305}, "r2SCAN": {"vacuum_step_hafnia_less_silica_eV": 0.493, "slab_gap_eV": 3.474, "highest_filled_state_shares": {"O": 0.95, "Si": 0.0, "Hf": 0.05, "Ra": 0.0, "Dy": 0.0}, "lowest_empty_state_shares": {"O": 0.69, "Si": 0.19, "Hf": 0.04, "Ra": 0.03, "Dy": 0.05}, "threshold_shift_V": -1.481, "largest_force_left_eV_per_angstrom": 0.078, "dopants": {"Dy": {"effective_coordination_number": 4.71, "oxygen_bond_angstrom": 2.223, "share_of_its_oxygens_on_Si": 0.5, "share_of_its_oxygens_on_Hf": 0.8}, "Ra": {"effective_coordination_number": 6.36, "oxygen_bond_angstrom": 2.825, "share_of_its_oxygens_on_Si": 0.2, "share_of_its_oxygens_on_Hf": 0.8}}, "Si_O_Si_bridges": 45, "oxygens_on_one_Si": 6, "O_O_bonds": 0}, "structure_from_the_learned_potentials": {"cell_angstrom": [10.5, 10.5, 28.0], "elements": "O O O O O O Si O O O O Si O Si O O O O O O Si Si O O O Si O O Si Si O O Si O O O Si Si O O O Si O Si O Si O O O O O Si Si Si O O Si Si O Si O Si O Si O O O Si O O O Si O O O Hf O O O Hf Hf Hf O O O Hf Hf O O O O O O O O O O O Hf O O Hf O Hf O Hf O O Hf Hf O O Hf O O Hf Hf Hf O O O O O Hf Hf Hf O O O O O O Hf O O O Hf Hf O O Hf Hf O O O O Ra Dy Ra Dy O O O", "tags": "100011010110110101000100011010111101001101001011100110001101101100100010121122221211212212122221111112212112212121122112222121111212211211122212111111111", "positions_angstrom": [[0.286, 5.418, 12.641], [0.661, 9.747, 8.175], [6.392, 0.08, 5.911], [7.056, 6.276, 7.8], [1.154, 2.974, 12.012], [6.594, 4.309, 9.582], [3.548, 4.322, 8.422], [1.248, 0.426, 12.577], [1.014, 5.761, 5.552], [1.79, 9.234, 10.633], [3.209, 9.477, 13.01], [2.032, 4.522, 5.851], [4.864, 6.631, 11.565], [6.657, 9.359, 10.018], [0.21, 8.219, 6.057], [8.731, 2.13, 9.455], [8.786, 9.761, 6.9], [3.653, 5.385, 9.618], [6.623, 9.384, 8.325], [3.448, 2.837, 9.07], [7.683, 5.137, 8.731], [3.877, 9.31, 14.517], [4.848, 4.446, 7.453], [6.923, 8.059, 5.975], [3.56, 4.6, 5.2], [10.317, 6.091, 9.553], [4.956, 3.991, 11.549], [0.083, 6.417, 7.964], [1.572, 10.265, 9.403], [8.781, 2.547, 7.925], [9.472, 1.549, 11.894], [2.7, 5.109, 12.022], [1.83, 9.371, 12.24], [8.984, 6.706, 16.55], [0.452, 0.403, 5.797], [4.358, 7.869, 14.799], [10.4, 6.648, 6.354], [6.131, 1.59, 6.478], [0.79, 4.86, 10.094], [7.04, 7.795, 10.472], [1.228, 3.154, 5.402], [1.233, 4.573, 11.631], [7.602, 1.926, 7.037], [0.953, 1.858, 6.364], [10.43, 7.202, 10.765], [5.069, 4.354, 5.846], [8.783, 5.674, 9.76], [2.858, 10.048, 15.582], [7.191, 2.59, 11.492], [2.431, 1.623, 6.973], [10.278, 2.245, 7.418], [0.556, 1.516, 11.575], [8.233, 1.512, 10.821], [3.51, 1.493, 8.165], [5.62, 2.829, 5.526], [5.017, 1.381, 7.631], [6.467, 6.937, 11.76], [6.526, 4.046, 11.177], [8.871, 6.285, 5.867], [4.06, 5.3, 11.178], [0.851, 1.089, 10.063], [7.275, 6.494, 6.209], [5.574, 9.831, 11.086], [10.42, 7.028, 12.409], [2.263, 4.556, 7.463], [8.531, 4.134, 7.793], [7.887, 10.445, 10.606], [10.399, 9.663, 6.73], [6.222, 5.468, 5.454], [3.064, 0.186, 8.974], [1.003, 8.152, 12.873], [7.186, 9.444, 6.79], [7.431, 1.338, 19.104], [3.958, 10.237, 22.788], [7.474, 9.234, 15.256], [5.778, 7.638, 18.648], [9.195, 2.59, 20.787], [7.455, 7.796, 22.743], [7.46, 10.239, 22.791], [5.706, 3.838, 22.371], [5.73, 2.57, 18.578], [7.457, 1.179, 21.266], [5.999, 6.642, 16.884], [2.399, 1.708, 16.999], [3.956, 2.544, 22.738], [0.392, 0.623, 17.159], [3.961, 6.424, 21.265], [9.208, 0.06, 20.977], [6.694, 7.768, 13.113], [3.955, 4.987, 22.796], [1.435, 4.341, 17.611], [2.201, 2.584, 20.785], [0.461, 4.984, 22.8], [9.203, 7.838, 20.785], [5.71, 0.061, 20.973], [9.697, 9.572, 17.138], [0.416, 1.425, 15.288], [7.35, 6.423, 19.076], [2.378, 2.979, 18.627], [4.125, 8.739, 17.886], [0.389, 1.787, 18.907], [5.71, 9.089, 22.363], [5.703, 2.587, 20.782], [5.654, 2.051, 15.292], [7.456, 4.988, 22.8], [8.926, 2.698, 18.704], [3.994, 2.865, 14.644], [0.451, 2.542, 22.741], [9.205, 3.838, 22.375], [7.422, 5.265, 17.344], [5.709, 5.308, 20.981], [6.304, 3.437, 16.624], [7.458, 6.427, 21.27], [0.582, 6.712, 19.16], [7.259, 3.874, 18.898], [2.211, 9.086, 22.363], [0.461, 6.421, 21.268], [7.861, 10.189, 17.011], [6.875, 9.209, 18.306], [2.217, 7.833, 20.778], [7.45, 2.545, 22.743], [3.965, 7.794, 22.736], [9.209, 5.311, 20.988], [2.32, 7.858, 18.623], [3.957, 1.175, 21.263], [0.186, 5.918, 17.453], [4.145, 3.793, 18.373], [7.176, 1.536, 14.161], [8.93, 1.536, 17.025], [0.466, 7.792, 22.735], [4.953, 0.084, 14.38], [2.209, 5.306, 20.978], [9.208, 9.09, 22.368], [3.952, 1.303, 19.146], [9.303, 4.278, 17.399], [0.459, 10.233, 22.794], [7.86, 7.2, 14.892], [3.626, 0.082, 17.556], [3.901, 6.654, 19.166], [2.206, 0.058, 20.974], [0.456, 1.174, 21.268], [2.207, 3.837, 22.371], [1.795, 9.827, 18.175], [5.71, 7.836, 20.778], [1.766, 6.999, 16.865], [5.496, 0.982, 17.005], [9.077, 3.296, 14.58], [2.368, 1.457, 14.598], [3.869, 5.576, 15.796], [6.644, 10.042, 13.186], [7.125, 5.393, 11.898], [9.21, 7.212, 13.415], [7.367, 5.312, 15.08]]}, "structure_after_r2SCAN": {"cell_angstrom": [10.5, 10.5, 28.0], "elements": "O O O O O O Si O O O O Si O Si O O O O O O Si Si O O O Si O O Si Si O O Si O O O Si Si O O O Si O Si O Si O O O O O Si Si Si O O Si Si O Si O Si O Si O O O Si O O O Si O O O Hf O O O Hf Hf Hf O O O Hf Hf O O O O O O O O O O O Hf O O Hf O Hf O Hf O O Hf Hf O O Hf O O Hf Hf Hf O O O O O Hf Hf Hf O O O O O O Hf O O O Hf Hf O O Hf Hf O O O O Ra Dy Ra Dy O O O", "tags": "100011010110110101000100011010111101001101001011100110001101101100100010121122221211212212122221111112212112212121122112222121111212211211122212111111111", "positions_angstrom": [[0.195, 5.4, 12.646], [0.661, 9.747, 8.175], [6.392, 0.08, 5.911], [7.056, 6.276, 7.8], [1.103, 2.958, 12.018], [6.556, 4.305, 9.518], [3.548, 4.322, 8.422], [1.166, 0.355, 12.484], [1.014, 5.761, 5.552], [1.7, 9.175, 10.554], [3.176, 9.392, 12.802], [2.032, 4.522, 5.851], [4.799, 6.645, 11.494], [6.618, 9.356, 10.005], [0.21, 8.219, 6.057], [8.712, 2.082, 9.431], [8.786, 9.761, 6.9], [3.595, 5.406, 9.588], [6.623, 9.384, 8.325], [3.448, 2.837, 9.07], [7.683, 5.137, 8.731], [3.805, 9.251, 14.324], [4.848, 4.446, 7.453], [6.923, 8.059, 5.975], [3.56, 4.6, 5.2], [10.303, 6.084, 9.561], [4.884, 3.99, 11.478], [0.083, 6.417, 7.964], [1.564, 10.276, 9.395], [8.781, 2.547, 7.925], [9.428, 1.568, 11.854], [2.632, 5.122, 11.999], [1.744, 9.3, 12.16], [8.85, 6.666, 16.375], [0.452, 0.403, 5.797], [4.329, 7.829, 14.617], [10.4, 6.648, 6.354], [6.131, 1.59, 6.478], [0.744, 4.83, 10.094], [6.998, 7.79, 10.415], [1.228, 3.154, 5.402], [1.164, 4.567, 11.647], [7.602, 1.926, 7.037], [0.953, 1.858, 6.364], [10.382, 7.186, 10.764], [5.069, 4.354, 5.846], [8.769, 5.662, 9.761], [2.73, 9.95, 15.352], [7.129, 2.6, 11.404], [2.431, 1.623, 6.973], [10.278, 2.245, 7.418], [0.509, 1.506, 11.539], [8.179, 1.506, 10.806], [3.51, 1.493, 8.165], [5.62, 2.829, 5.526], [5.017, 1.381, 7.631], [6.399, 6.937, 11.693], [6.456, 4.049, 11.114], [8.871, 6.285, 5.867], [3.989, 5.312, 11.154], [0.848, 1.114, 10.023], [7.275, 6.494, 6.209], [5.497, 9.839, 11.006], [10.296, 7.018, 12.425], [2.263, 4.556, 7.463], [8.531, 4.134, 7.793], [7.841, 10.434, 10.62], [10.399, 9.663, 6.73], [6.222, 5.468, 5.454], [3.064, 0.186, 8.974], [0.932, 8.11, 12.854], [7.186, 9.444, 6.79], [7.256, 1.224, 18.782], [3.746, 10.126, 22.509], [7.294, 9.288, 15.175], [5.587, 7.559, 18.369], [8.983, 2.479, 20.507], [7.243, 7.686, 22.463], [7.248, 10.128, 22.512], [5.494, 3.727, 22.091], [5.517, 2.518, 18.335], [7.245, 1.068, 20.986], [6.049, 6.741, 16.526], [2.231, 1.617, 16.734], [3.744, 2.433, 22.458], [0.186, 0.509, 16.92], [3.749, 6.313, 20.986], [8.996, -0.051, 20.698], [6.604, 7.775, 13.026], [3.743, 4.876, 22.517], [1.287, 4.235, 17.259], [1.989, 2.473, 20.506], [0.249, 4.873, 22.521], [8.991, 7.727, 20.506], [5.498, -0.05, 20.694], [9.42, 9.541, 17.122], [0.267, 1.232, 15.045], [7.108, 6.304, 18.82], [2.173, 2.884, 18.351], [3.934, 8.652, 17.635], [0.209, 1.718, 18.638], [5.498, 8.978, 22.084], [5.492, 2.476, 20.503], [5.489, 2.061, 15.07], [7.244, 4.878, 22.521], [8.751, 2.625, 18.446], [3.825, 2.865, 14.457], [0.239, 2.431, 22.462], [8.993, 3.728, 22.096], [7.283, 5.17, 17.101], [5.497, 5.197, 20.702], [6.068, 3.459, 16.402], [7.246, 6.316, 20.991], [0.411, 6.583, 18.887], [7.084, 3.766, 18.659], [1.999, 8.975, 22.084], [0.25, 6.31, 20.989], [7.611, 10.226, 16.964], [6.604, 9.181, 18.198], [2.005, 7.722, 20.499], [7.238, 2.435, 22.464], [3.753, 7.684, 22.457], [8.997, 5.201, 20.709], [2.132, 7.778, 18.358], [3.745, 1.064, 20.984], [0.045, 5.848, 17.167], [3.936, 3.715, 18.135], [7.015, 1.569, 13.942], [8.765, 1.521, 16.744], [0.254, 7.681, 22.456], [4.809, 0.092, 14.202], [1.997, 5.195, 20.699], [8.996, 8.98, 22.089], [3.747, 1.227, 18.884], [9.141, 4.222, 17.193], [0.247, 10.122, 22.515], [7.581, 7.174, 14.86], [3.456, -0.007, 17.31], [3.713, 6.547, 18.85], [1.994, -0.053, 20.695], [0.245, 1.063, 20.988], [1.995, 3.727, 22.092], [1.621, 9.748, 17.908], [5.498, 7.726, 20.499], [1.592, 6.957, 16.596], [5.313, 0.966, 16.773], [9.014, 3.202, 14.454], [2.255, 1.382, 14.434], [3.735, 5.488, 15.71], [6.581, 10.047, 13.138], [7.05, 5.402, 11.807], [9.066, 7.258, 13.371], [7.304, 5.225, 14.872]]}, "notes_on_the_results": {"known_limit": "Where our DFT code holds a lanthanide's 4f shell in the core, it uses pslibrary's PAW files with an added f projector. That projector was set by agreement with VASP, so a repeat in VASP isn't wholly independent. "}, "run_times": ["melt and quench of 2 cells with the learned potential PET-MAD, 64 runs (153 atoms): 2,595 to 5,361 s each on 4 vCPUs (AMD EPYC, Intel Xeon).", "r²SCAN relaxation in our DFT code, 128 runs (153 atoms): 208 to 2,687 s each on 16 vCPUs (AMD EPYC, Intel Xeon).", "HSE06 single point in our DFT code, 4 runs (153 atoms): 413 to 945 s each on 16 vCPUs (AMD EPYC, Intel Xeon)."]}